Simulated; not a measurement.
{"formula": "Ga2SnCl8", "space_group": "C2/m", "property": "orbital make-up of the electronic states", "method": {"name": "r²SCAN+rVV10, with Löwdin's projections of the states", "program": "our DFT code", "known_error": "In our tests on 61 crystals, our DFT code and VASP agreed within 0.05 eV on a centre and 1 point on a share nine times in ten, but another choice of orbitals often changes a share by 10 to 60% of itself, and typically moves a centre by 0.1 eV, or by 0.3 for an early metal's d and 0.7 for a metal's p."}, "notes": ["Our DFT code projects the states on free atoms' orbitals, made orthogonal by Löwdin's method, and our own script averages over energy, so counts and shares are approximate.", "A shell's centre is the mean energy of the middle 80% of its filled states, over all its element's atoms, and its marks are the means around their 10% and 90% points. Its count includes its share of the bonds, so a formally empty shell has one too.", "Energies are from the valence-band top, and states are counted down to −17 eV. A shell may have gaps between its marks, so its centre is a mean and needn't be a level. Weight in a distant band can pull a mark far out, and the centre too.", "The shares of the highest filled and the lowest empty state are means over any states that are degenerate with them. Those within 0.3 eV can differ, since a flatter band nearby can outweigh that state.", "The rest of the states lies in shells that aren't named, such as most elements' outer s, or in no orbital, as between the atoms.", "These states are calculated without spin–orbit coupling, which would split Sn 5p.", "The remaining notes are on the crystal's structure and ground state.", "The gap of a halide in r²SCAN+rVV10 is typically 25 to 35% too narrow, by our tests."], "caution": "The crystal's structure or ground state is in some doubt; see the notes after the results.", "structure": {"cell": {"a": 12.596, "b": 7.322, "c": 6.787, "beta": 103.71}, "sites": [["Ga", "4i", 0.2033, 0, 0.6799], ["Sn", "2a", 0, 0, 0], ["Cl", "4i", 0.1761, 0, 0.3453], ["Cl", "4i", 0.3774, 0, 0.7898], ["Cl", "8j", 0.1169, 0.2325, 0.7762]], "relaxed_in": "r²SCAN+rVV10", "starting_structure": "a calculated one, made by putting other elements into a structure from the Materials Project or the Crystallography Open Database and relaxing it with the learned potential PET-OMat"}, "values": {"filled_shells": {"Ga 4s": {"electrons_per_atom": 0.9, "centre_eV": -8.33, "lower_mark_eV": -15.3, "upper_mark_eV": -5.3}, "Ga 4p": {"electrons_per_atom": 1.5, "centre_eV": null, "lower_mark_eV": null, "upper_mark_eV": -2.6}, "Sn 5s": {"electrons_per_atom": 2.0, "centre_eV": -4.29, "lower_mark_eV": -6.6, "upper_mark_eV": -0.1}, "Sn 5p": {"electrons_per_atom": 1.2, "centre_eV": null, "lower_mark_eV": null, "upper_mark_eV": -1.9}, "Cl 3p": {"electrons_per_atom": 5.4, "centre_eV": -2.12, "lower_mark_eV": -4.4, "upper_mark_eV": -0.9}}, "shares_within_0.3_eV_of_the_valence_band_top_percent": {"Cl 3p": 70, "Sn 5s": 27, "Ga 4p": 1, "the rest": 2}, "shares_within_0.3_eV_of_the_conduction_band_bottom_percent": {"Sn 5p": 58, "Cl 3p": 15, "Ga 4s": 11, "Ga 4p": 5, "the rest": 11}, "shares_of_the_highest_filled_state_percent": {"Cl 3p": 69, "Sn 5s": 29, "the rest": 2}, "shares_of_the_lowest_empty_state_percent": {"Sn 5p": 72, "Ga 4p": 11, "Cl 3p": 8, "the rest": 9}}, "ground_state": {"method": "r²SCAN+rVV10", "program": "our DFT code", "energy_above_hull_meV_per_atom": 26, "magnetic_order": "none"}, "notes_on_the_results": {"notes": ["Part of Ga 4p lies far down, among the s bands, which pull its lower mark down to −15.3 eV, and can pull its centre too, which comes out at −7.56 eV, so neither is given as a value.", "Part of Sn 5p lies far down, among the s bands, which pull its lower mark down to −14.8 eV, and can pull its centre too, which comes out at −4.42 eV, so neither is given as a value.", "The remaining notes are on the crystal's structure and ground state.", "The crystal's relaxation moved far from the starting structure.", "The crystal lies 26 meV per atom above another structure of this formula, one from Alexandria in space group C2/c."]}, "run_times": {"this_property": ["Our DFT code, r²SCAN+rVV10 single point with density of states (11 atoms, 4×4×4 k-mesh, 9×9×9 k-mesh for the density of states): 33 s on 16 vCPUs (Intel Xeon)."]}}